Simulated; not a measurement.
{"formula": "LuFe4B", "space_group": "P6/mmm", "property": "phonon-limited electrical resistivity", "method": {"name": "Harmonic phonons and their coupling to each spin's electrons by linear response in PBEsol, without spin–orbit coupling, and then the Boltzmann equation with the spins held in the ground state's order, whose result our own script scales to the converged plasma energies", "program": "dft", "known_error": "It leaves out magnons and disorder of the spins, and in our tests it gave 0.24 to 0.79 times the measured resistivities of seven magnets that are ordered at 300 K, and Fe's current a polarisation of 21%, against 77% measured in a film (arXiv:2412.20531)."}, "notes": ["The mesh of phonons stands for a supercell 14 Å wide.", "The resistivity that is given without an axis is the inverse of the conductivity's mean over directions, any mean free path is a mean too, and each plasma energy a root mean square.", "Magnons and disorder of the spins are left out. They add to the resistivity and mix the two spins' currents, the more so the nearer the ordering temperature is, which isn't calculated here.", "A magnet's phonons are interpolated plainly, with no correction from the mesh for the Fermi surface, which can put λ a fifth or more off.", "These numbers are for spins that are held in order, which can itself make directions differ. If the real crystal orders only below 300 K, or not at all, then at 300 K its current isn't polarised, and any disordered moments may scatter more than the phonons do.", "It's in PBEsol since we don't run r²SCAN's linear response on magnets.", "The remaining notes are on the crystal's structure and ground state.", "r²SCAN puts the magnetic metals Cr, Fe and Co too low in energy beside many of their compounds, so one that has been made can seem unstable, most of all where that element is among its competing phases.", "r²SCAN can give a metal moments that are too large, or that the real one lacks, and can choose the wrong order."], "caution": "Some of these results are doubtful; see the notes after them.", "structure": {"cell": {"a": 5.013, "c": 7.022}, "sites": [["Lu", "1a", 0, 0, 0], ["Lu", "1b", 0, 0, 0.5], ["Fe", "2c", "1/3", "2/3", 0], ["Fe", "6i", 0.5, 0, 0.2848], ["B", "2d", "1/3", "2/3", 0.5]], "relaxed_in": "r²SCAN", "starting_structure": "a calculated one from the Materials Project"}, "values": {"resistivity_300K_microohm_cm": 32, "resistivity_by_axis_300K_microohm_cm": {"a": 35, "c": 28}, "current_weighted_mean_free_path_300K_nm": 5.8, "currents_spin_polarisation_towards_the_majority_percent": 66, "largest_size_of_that_polarisation_along_any_direction_percent": 80, "carriers_by_spin": {"majority": {"plasma_energy_eV": 2.9, "states_at_fermi_level_per_eV_per_atom": 0.34, "electron_phonon_coupling_lambda": 0.32, "transport_electron_phonon_coupling": 0.32}, "minority": {"plasma_energy_eV": 1.9, "states_at_fermi_level_per_eV_per_atom": 0.5, "electron_phonon_coupling_lambda": 0.66, "transport_electron_phonon_coupling": 0.66}}}, "ground_state": {"method": "r²SCAN", "program": "dft", "energy_above_hull_meV_per_atom": 34, "magnetic_order": "ferromagnetic"}, "notes_on_the_results": {"notes": ["The values aren't for the structure given, but for the one to which it relaxes again in PBEsol, where its volume is 5.3% smaller. The moments within its atoms' spheres are 25% below the ground state's, and its net moment is 6.88 μB per formula unit, against the ground state's 8.39.", "The current is shared between the spins by Ziman's formula, as if only phonons scattered, and no collision flipped a spin. Its polarisation is then +66% in the mean over directions, and runs from +58% to +80% with the direction.", "Any mean free path isn't scaled to the converged plasma energies, and its convergence wasn't checked. With an eighth of the points on the mesh for the Fermi surface, the resistivity differs by up to 15%. For a spin that carries much of the current, the density of states on the mesh for the Fermi surface is 8% above the converged one, so λ is probably about as much too high. The phonons' own mesh wasn't refined. At q = (0.5, 0, 0) and q = (0.5, 0, 0.5) in the reciprocal axes of the cell that is given, where a distortion would double the primitive cell, the phonons are merely interpolated, so an instability there could be missed."]}, "run_times": {"this_property": ["PBEsol single point, 2 runs (12 atoms, spin-polarised): 16 s (100 k-points) and 17 s (700 k-points) on 4 vCPUs.", "PBEsol relaxation (12 atoms, 384 k-points, spin-polarised, 6 steps): 30 s on 4 vCPUs (Intel Xeon 6975P-C).", "PBEsol DFPT electron–phonon coupling with its ground state and Boltzmann resistivity (12 atoms, 144 k-points, 18-point q-mesh, 3,888-point fine k- and q-mesh, spin-polarised): 50 min on 60 vCPUs (AMD EPYC).", "Together these used 50 vCPU-hours."]}}